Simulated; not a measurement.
{"formula": "Cs2TlScF6", "space_group": "Fm-3m", "property": "refractive index and optical absorption", "method": {"name": "r²SCAN by independent particles, moved to HSE06's gap, without excitons, local fields, phonons or spin–orbit coupling", "program": "dft", "known_error": "In our tests on 54 crystals with direct gaps over 1.2 eV, it missed the refractive index measured below the gap by 3% on average, while Abbe numbers were about a quarter too high, and absorption near the edge was often only half the measured."}, "notes": ["The onsets share the error of HSE06's gap. In our tests on ten halides of Tl or Pb, HSE06 without spin–orbit coupling missed the measured gap by 0.3 eV on average, either way.", "In our tests on five halides of Tl or Pb, HSE06's gap with the coupling was 0.4 to 1.0 eV narrower than the measured one.", "The remaining notes are on the crystal's structure and ground state.", "The gap of a halide in r²SCAN is typically 25 to 35% too narrow, by our tests.", "With spin–orbit coupling a gap in r²SCAN is usually too narrow, so it needn't be nearer the real one than the gap without."], "caution": "Some of these results are doubtful; see the notes after them.", "values": {"refractive_index_at_long_wavelengths": 1.61, "electronic_permittivity": 2.59, "refractive_index_at_589_nm": 1.63, "abbe_number": 47, "onset_of_direct_absorption_at_1_per_μm_eV": 6.6, "onset_above_band_gap_eV": 0.31, "onset_of_direct_absorption_at_10_per_μm_eV": 6.63, "direct_absorption_at_589_nm_per_μm": 0, "efficiency_of_an_ideal_solar_cell_0.5_μm_thick_by_direct_absorption_percent": 0.0}, "structure": {"cell": {"a": 9.37}, "sites": [["Cs", "8c", 0.25, 0.25, 0.25], ["Tl", "4a", 0, 0, 0], ["Sc", "4b", 0.5, 0.5, 0.5], ["F", "24e", 0.2846, 0, 0]], "relaxed_in": "r²SCAN", "starting_structure": "a calculated one from the Materials Project"}, "ground_state": {"method": "r²SCAN", "program": "dft", "energy_above_hull_meV_per_atom": 0, "magnetic_order": "none"}, "notes_on_the_results": {"notes": ["Every transition is moved up by 0.80 eV, which makes the least direct gap 6.60 eV, as in HSE06. The band gap in HSE06 is 6.29 eV, and without phonons nothing is absorbed between the two.", "The transition across r²SCAN's least direct gap, at L, is allowed: its Kane energy 2|p|²/m is 1.20 eV, as a mean over polarisations. Another strong transition lies only 0.05 eV higher, and isn't counted.", "Up to 14 eV, the mean ε₂, smoothed by 0.1 eV, has 6 peaks, of which the lowest in energy and the most prominent are 3.0 at 6.8 eV, 3.2 at 7.4 eV, 3.6 at 9.2 eV and 2.7 at 13.1 eV.", "Spin–orbit coupling, which is left out, narrows the least direct gap by 0.58 eV, and may move the onsets by as much."]}, "run_times": {"this_property": ["HSE06 single point with band energies (10 atoms, 3×3×3 k-mesh, bands at 4 k-points): 8 s on 16 vCPUs (AMD EPYC).", "r²SCAN single point with independent-particle optics (10 atoms, 5×5×5 k-mesh, 90 bands, k·p interpolation between the k-points): 26 s on 4 vCPUs (Intel Xeon).", "r²SCAN single point with independent-particle optics (10 atoms, 5×5×5 k-mesh, 1 k-point for the optics, 31 empty bands): 8 s on 4 vCPUs (Intel Xeon).", "Together these used 4.4 vCPU-minutes."]}}